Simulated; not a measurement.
{"formula": "Mg2Sn", "space_group": "Fm-3m", "property": "the elastic constants, and the bulk, shear and Young's moduli", "method": {"name": "small strains, starting from the crystal as relaxed in SCAN", "program": "VASP 6.6.1", "run_in": "SCAN", "as_run": ["VASP strained the relaxed crystal, in SCAN."], "in_general": "The cell is strained slightly along each independent direction, its atoms are relaxed, and the elastic constants are read from the stresses, in the ground state's own method and magnetic order. The moduli are Hill's means for a dense polycrystal at 0 K. They say how a perfect crystal gives at first, and nothing of when it yields or breaks. Our DFT code, VASP or ABINIT gives the forces and stresses, and our own scripts fit the constants to them. Outside our DFT code they also relax the atoms, and they correct VASP's stress for its cutoff."}, "notes": ["VASP strained the relaxed crystal, in SCAN."], "structure": {"cell": {"a": 6.724}, "sites": [["Mg", "8c", 0.25, 0.25, 0.25], ["Sn", "4a", 0, 0, 0]], "relaxed_in": "SCAN", "starting_structure": "a measured one from the Crystallography Open Database"}, "values": {"bulk_modulus_in_GPa": 47, "shear_modulus_in_GPa": 36, "Young's_modulus_in_GPa": 86}, "notes_on_the_results": {"notes": ["Elastic constants in GPa (atoms relaxed under strains of about 1%): C₁₁ = 88.3, C₁₂ = 25.8, C₄₄ = 39.8.", "A polycrystal, by Hill's mean: bulk modulus 46.6 GPa, shear modulus 36.1 GPa, Young's modulus 86.1 GPa, Poisson's ratio 0.19."]}, "run_times": {"this_calculation": ["The learned potential PET-OMat, finite-difference Hessian to precondition DFT's relaxation, 2 runs (3 atoms): 8 to 9 s each on 4 vCPUs (Intel Xeon).", "VASP, SCAN relaxation in a fixed cell for the elastic constants, 2 runs (3 atoms, 16×16×16 k-mesh, 2 steps): 11 to 59 min each on 16 vCPUs (AMD EPYC).", "Together these used 19 vCPU-hours."]}}